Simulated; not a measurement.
{"formula": "Na3OsN2", "space_group": "P2_1/c", "property": "orbital make-up of the electronic states", "method": {"name": "r²SCAN, with Löwdin's projections of the states", "program": "our DFT code", "known_error": "In our tests on 61 crystals, our DFT code and VASP agreed within 0.05 eV on a centre and 1 point on a share nine times in ten, but another choice of orbitals often changes a share by 10 to 60% of itself, and typically moves a centre by 0.1 eV, or by 0.3 for an early metal's d and 0.7 for a metal's p."}, "notes": ["Our DFT code projects the states on free atoms' orbitals, made orthogonal by Löwdin's method, and our own script averages over energy, so counts and shares are approximate.", "A shell's centre is the mean energy of the middle 80% of its filled states, over all its element's atoms, and its marks are the means around their 10% and 90% points. Its count includes its share of the bonds, so a formally empty shell has one too.", "What a shell has below the lowest energy that is counted, as in the 2s bands of N, O and F, is left out, so its count can be short.", "Energies are from the valence-band top, and states are counted down to −12 eV. A shell may have gaps between its marks, so its centre is a mean and needn't be a level. Weight in a distant band can pull a mark far out, and the centre too.", "The shares of the highest filled and the lowest empty state are means over any states that are degenerate with them. Those within 0.3 eV can differ, since a flatter band nearby can outweigh that state.", "The rest of the states lies in shells that aren't named, such as most elements' outer s, or in no orbital, as between the atoms. Most metals' empty p shells aren't projected on, so their neighbours' counts and shares take in part of that weight.", "These states are calculated without spin–orbit coupling, which would split Os 5d."], "structure": {"cell": {"a": 5.654, "b": 8.664, "c": 9.007, "beta": 113.39}, "sites": [["Na", "4e", 0.203, 0.0957, 0.1625], ["Na", "4e", 0.2392, 0.7471, 0.2619], ["Na", "4e", 0.2625, 0.0372, 0.5255], ["Os", "4e", 0.3626, 0.1107, 0.8853], ["N", "4e", 0.0776, 0.0361, 0.7333], ["N", "4e", 0.4856, 0.7081, 0.0711]], "relaxed_in": "r²SCAN", "starting_structure": "a calculated one from the Materials Project"}, "values": {"filled_shells": {"Os 5d": {"electrons_per_atom": 6.2, "centre_eV": -3.67, "lower_mark_eV": -5.9, "upper_mark_eV": -0.7}, "N 2p": {"electrons_per_atom": 4.2, "centre_eV": -4.18, "lower_mark_eV": -5.9, "upper_mark_eV": -2.3}}, "shares_within_0.3_eV_of_the_valence_band_top_percent": {"Os 5d": 77, "N 2p": 19, "the rest": 4}, "shares_within_0.3_eV_of_the_conduction_band_bottom_percent": {"N 2p": 41, "Os 5d": 39, "the rest": 19}, "shares_of_the_highest_filled_state_percent": {"Os 5d": 76, "N 2p": 21, "the rest": 3}, "shares_of_the_lowest_empty_state_percent": {"N 2p": 45, "Os 5d": 33, "the rest": 21}}, "ground_state": {"method": "r²SCAN", "program": "our DFT code", "energy_above_hull_meV_per_atom": 49, "magnetic_order": "none"}, "notes_on_the_results": {"notes": ["The remaining notes are on the crystal's structure and ground state.", "At its size, the gap in r²SCAN is typically 20 to 40% too narrow, by our tests, and can be under half the real one."]}, "run_times": {"this_property": ["Our DFT code, r²SCAN single point with density of states (24 atoms, 96 k-points, 490-point k-mesh for the density of states): 72 s on 16 vCPUs (Intel Xeon)."]}}